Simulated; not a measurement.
{"formula": "Ni2TaAl", "space_group": "Fm-3m", "property": "relaxed structure and ground state", "method": {"name": "LDA", "program": "dft", "in_general": "The crystal is relaxed with density functional theory in a plane-wave PAW code, using LDA, the local density approximation, with spin. DFT starts from a learned potential's guess (PET-MAD or PET-OMat) where that lies near the starting structure, and from the starting structure too where the guess goes far. A few collinear magnetic orders are tried wherever a moment survives, and the relaxation keeps the starting symmetry unless such an order lowers it. All this is at 0 K, for perfectly ordered crystals, without zero-point energy, spin–orbit coupling, a Hubbard U or long-range dispersion forces.", "caveats": ["Its PAW files were made for PBE, and in tests two programs' LDA formation energies typically differed by 0.01 eV per atom, and by 0.02 in oxides."]}, "structure": {"cell": {"a": 5.866}, "sites": [["Ni", "8c", 0.25, 0.25, 0.25], ["Ta", "4a", 0, 0, 0], ["Al", "4b", 0.5, 0.5, 0.5]], "relaxed_in": "LDA", "starting_structure": "a calculated one from the Materials Project", "before_relaxation": {"space_group": "Fm-3m", "cell": {"a": 5.935}, "sites": [["Ni", "8c", 0.25, 0.25, 0.25], ["Ta", "4a", 0, 0, 0], ["Al", "4b", 0.5, 0.5, 0.5]]}}, "values": {"volume_Å3_per_atom": 12.62, "density_g_per_cm3": 10.7, "formation_energy_eV_per_atom": -0.491, "band_gap_eV": 0.0, "magnetic_order": "none"}, "notes_on_the_results": {"notes": ["Relaxed Ni₂TaAl: space group Fm-3m, 4 atoms in the primitive cell, 12.62 Å³ per atom, 10.70 g/cm³", "Neighbours: Ni has 4 Ta at 2.54 Å, 4 Al at 2.54 Å and 6 Ni at 2.93 Å. Ta has 8 Ni at 2.54 Å and 6 Al at 2.93 Å. Al has 8 Ni at 2.54 Å and 6 Ta at 2.93 Å.", "Formation energy: −0.491 eV per atom, from ferromagnetic fcc Ni (space group Fm-3m), bcc Ta (space group Im-3m) and fcc Al (space group Fm-3m).", "Magnetism: no moments. No lower state came from starting with parallel spins.", "Band gap (LDA): none, so it is a metal. The density of states at the Fermi level, averaged over about 0.1 eV, is 0.52 per eV per atom."]}, "run_times": {"this_calculation": ["LDA single point, 4 runs (4 atoms): from 5 s (9×9×9 k-mesh, light settings) to 9 s (9×9×9 k-mesh, spin-polarised, light settings) on 4 vCPUs (Intel Xeon), summing to 26 s.", "LDA relaxation, 2 runs (4 atoms, 5 steps): 4 s (9×9×9 k-mesh) and 14 s (16×16×16 k-mesh) on 4 vCPUs.", "LDA single point with band energies (4 atoms, 1,024 k-points, bands at 145 k-points): 14 s on 4 vCPUs (Intel Xeon).", "Together these used 3.9 vCPU-minutes."]}}